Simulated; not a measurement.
{"formula": "LuTaO4", "space_group": "C2/c", "property": "point defect", "of": {"defect": "interstitial Ta"}, "method": {"name": "DD-RSH-CAM supercell at one k-point, with the atoms held where r²SCAN left them after a search in PBEsol, and corrected for its size", "program": "VASP 6.6.1, with our DFT code for the band gap and the permittivities, and pydefect 0.10.1 for the correction", "known_error": "This sort of defect wasn't checked systematically, but donors' levels deeper than 0.1 eV were 0.4 eV from measured ones on average, and anion vacancies' 0.2 eV."}, "notes": ["Charges from +5 to −1 were calculated, in a supercell of 60 atoms whose images lie 9.7 Å apart. There, at one mean-value k-point, away from Γ, VASP relaxed 20 defect structures with PBEsol, and then, with r²SCAN, the best at each charge that the defect held. A relaxation stops, often at its first step in the second functional, once it is predicted to gain under 4 meV more in the first or 8 meV in the second, and that gain is counted. One that runs out of steps may have up to 50 meV left. The size correction (after Kumagai and Oba) uses a static permittivity of 14 to 29 by axis.", "Each charge's spin was chosen in PBEsol, at a k-point that splits degenerate levels, so a higher one may be the true one. Only its likeliest places were calculated, so a lower one may have been missed. Only the nearest neighbours are listed, so longer bonds may be left out.", "The remaining notes are on the crystal's structure and ground state.", "In a wide-gap oxide of Ti, V, Nb, Ta, Mo or W, the gap in r²SCAN is typically 0 to 15% below the measured edge of absorption, by our tests."], "caution": "Some of these results are doubtful; see the notes after them.", "structure": {"cell": {"a": 6.918, "b": 10.831, "c": 5.025, "beta": 131.04}, "sites": [["Lu", "4e", 0, 0.1314, 0.25], ["Ta", "4e", 0, 0.6033, 0.25], ["O", "8f", 0.1612, 0.2887, 0.6608], ["O", "8f", 0.246, 0.4684, 0.2173]], "relaxed_in": "r²SCAN", "starting_structure": "a calculated one from the Materials Project"}, "values": {"host_band_gap_eV": 6.93, "stable_charges": [5, 3, 2, 1, 0, -1], "transition_levels": [{"charges": "+5/+3", "above_valence_band_eV": 3.82, "below_conduction_band_eV": 3.11}, {"charges": "+3/+2", "above_valence_band_eV": 4.3, "below_conduction_band_eV": 2.63}, {"charges": "+2/+1", "above_valence_band_eV": 4.37, "below_conduction_band_eV": 2.57}, {"charges": "+1/0", "above_valence_band_eV": 5.09, "below_conduction_band_eV": 1.84}, {"charges": "0/-1", "above_valence_band_eV": 5.43, "below_conduction_band_eV": 1.51}]}, "ground_state": {"method": "r²SCAN", "program": "our DFT code", "energy_above_hull_meV_per_atom": 0, "magnetic_order": "none"}, "notes_on_the_results": {"notes": ["VASP then ran DD-RSH-CAM on seven of the defect's structures and on the perfect cell, with the atoms held. Those are the states that were stable in r²SCAN or might become so, and the hybrid hasn't tested any other charge. The valence-band top is the perfect cell's highest level, moved by r²SCAN's step from its k-point to the true top, and the gap of 6.9 eV is DD-RSH-CAM's by our DFT code. These values leave out spin–orbit coupling, which narrows the ground state's gap by 0.05 eV. DD-RSH-CAM's share of exact exchange falls from 100% at short range to 23% at long range, which is the inverse of the crystal's electronic permittivity, and is half way between at 0.3 Å. Where a band edge is made of d levels whose shell isn't full, DD-RSH-CAM's gap can be far too wide: by 1 to 3 eV in the monoxides from MnO to NiO (Liu et al., 2020, J. Phys.: Condens. Matter 32, 015502). In our tests it is 0.7 eV too wide in TiO₂, whose shell is empty, and in LiCoO₂, whose cobalt has no moment, it is 6.5 eV where HSE06 gives 4.2.", "As the Fermi level rises through the gap, the defect's charge goes from +5 to +3, then +2, then +1, then 0, then −1. (+5/+3) lies 3.82 eV above the valence-band top and 3.11 eV below the conduction-band bottom. It takes more than one electron at once (negative U), and there the charge +4 lies 0.16 eV higher. (+3/+2) lies 4.30 eV above the valence-band top and 2.63 eV below the conduction-band bottom. (+2/+1) lies 4.37 eV above the valence-band top and 2.57 eV below the conduction-band bottom. (+1/0) lies 5.09 eV above the valence-band top and 1.84 eV below the conduction-band bottom. (0/−1) lies 5.43 eV above the valence-band top and 1.51 eV below the conduction-band bottom.", "Counting from the valence-band top, the study from r²SCAN's energies, in HSE06's gap of 5.7 eV, has (+5/+3) at 3.19 eV; (+3/+2) at 3.53 eV; (+2/+1) at 3.60 eV; (+1/0) at 4.31 eV; (0/−1) at 4.65 eV. That puts (+5/+3) 2.53 eV, (+3/+2) 2.19 eV, (+2/+1) 2.12 eV, (+1/0) 1.41 eV and (0/−1) 1.07 eV below HSE06's conduction-band bottom.", "At a charge of +3, it has 6 O at 1.97 to 2.24 Å. At a charge of +2, with one unpaired electron and 78% of the atoms' spin on two Ta, it has 6 O at 2.03 to 2.26 Å. At a charge of +1, it has 6 O at 2.08 to 2.24 Å. At a charge of +5, it has 6 O at 1.85 to 2.08 Å, and one Ta atom has moved 1.1 Å away from it. At a charge of 0, with one unpaired electron and 84% of the atoms' spin on three Ta, it has 6 O at 2.10 to 2.24 Å.", "At a charge of +5, DD-RSH-CAM leaves a force of 1.0 eV/Å, net of any in the perfect cell, on an atom, so that state might gain up to some tenths of an eV by relaxing.", "Where Ta has a partly filled d or f shell, its levels are less sure, since its structures and spins are r²SCAN's, and a hybrid too can misplace such a shell. At a charge of +5 the correction for the cell's size is 3.4 eV. It takes the charge as a point, and hasn't been tested here at so high a charge, so what rests on that state is less sure than usual.", "The charge +2 is stable by only 0.04 eV, which is within this method's error, so it may not be stable at all.", "Another form of this crystal is 3 meV per atom lower, so this one may be unstable to a distortion that this supercell can't hold."]}, "run_times": {"this_property": ["Our DFT code, r²SCAN DFPT permittivity and Born charges with their ground state (12 atoms, 75 k-points, further k-points of its own for the field's response): 12 s on 16 vCPUs (AMD EPYC).", "Our DFT code, RPA@r²SCAN dielectric matrix at one q-point with its ground state (12 atoms, 4 k-points, 1,274 empty bands, 150 eV screening cutoff): 20 s on 16 vCPUs (AMD EPYC).", "Our DFT code, DD-RSH-CAM single point (12 atoms, 45 k-points): 33 s on 16 vCPUs (AMD EPYC).", "Our DFT code, DD-RSH-CAM's screened stand-in single point with band energies (12 atoms, 45 k-points, bands at 4 k-points): 87 s on 16 vCPUs (AMD EPYC).", "Our DFT code, r²SCAN single point (12 atoms, 75 k-points): 8 s on 4 vCPUs (AMD EPYC).", "Our DFT code, HSE06 single point with band energies (12 atoms, 45 k-points, bands at 4 k-points): 45 s on 16 vCPUs (AMD EPYC).", "Our DFT code, r²SCAN single point with band energies (12 atoms, 147 k-points, bands at 4 k-points): 12 s on 4 vCPUs (AMD EPYC).", "Our DFT code, r²SCAN DFPT Γ-point phonons, permittivity and Born charges with their ground state (12 atoms, 75 k-points, further k-points of its own for the field's response): 20 s on 16 vCPUs (AMD EPYC).", "pydefect, finite-size charge corrections, 29 runs: 2 to 3 s each on 4 vCPUs (AMD EPYC), summing to 74 s.", "Its runs, timed or not, include those on the perfect crystal, and the semilocal search for the defect's structures."]}}